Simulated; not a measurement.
{"formula": "PuIn3", "space_group": "Pm-3m", "property": "surface energy and work function", "of": {"face": "(1 1 1)", "termination": "PuIn3, with PuIn3 at 2.68 Å beneath it as cut"}, "method": {"name": "r²SCAN on a slab", "program": "dft", "known_error": "In our r²SCAN tests on four faces of Fe and Ni, work functions were 0.25 to 1.0 eV too low, and Fe's mean surface energy matched measurement; other magnets' are untested."}, "notes": ["The slab was started in the crystal's magnetic order, and no other was tried at the face.", "Its f electrons can settle in other orbitals than the crystal's, which isn't checked directly. In our tests that moved a metal's surface energy by about 0.1 J/m², and made an oxide's far too high.", "The surface stress is rough: in our test on one face of a metal, it went from 0.8 to 1.9 N/m with the mesh and the thickness.", "The moments are sizes, for each element's outermost atoms, however deep those lie. Each is within a sphere whose radius is about 0.4 of its atom's shortest bond, so a change in that bond at the face changes the value by that alone.", "The cut breaks 16.0 In–In (3.28 to 3.29 Å) and 16.0 Pu–In (3.28 to 3.29 Å) bonds per nm², for the two new faces together.", "The slab is bare and stoichiometric. A learned potential (PET-OMat) chose its cut and starting positions, from which r²SCAN relaxed it. A reconstruction may have been missed, and no other thickness was tried.", "The values leave out spin–orbit coupling.", "The remaining notes are on the crystal's structure and ground state.", "A partly filled 5f shell has several states in r²SCAN, and a calculation can end in one that is up to 0.1 eV per atom above the lowest, with another gap and another ranking of the magnetic orders. In our tests, r²SCAN's volumes for metals with moments on plutonium ran from 6% too small to 10% too large.", "The ground state's moments on plutonium are the spins alone, without the orbital moments that spin–orbit coupling brings. The real moments on plutonium, and their order, may be quite different, and in many such metals they vanish.", "DFT can miss strong correlation in the 5f bands of plutonium, so the real states at the Fermi level may be quite different.", "r²SCAN can give a metal moments that are too large, or that the real one lacks, and can choose the wrong order."], "caution": "The crystal's structure or ground state is in some doubt; see the notes after the results.", "structure": {"cell": {"a": 4.65}, "sites": [["Pu", "1a", 0, 0, 0], ["In", "3c", 0, 0.5, 0.5]], "relaxed_in": "r²SCAN", "starting_structure": "a measured one from the Crystallography Open Database", "slab": {"atoms": 32, "thickness_A": 10.7, "surface_cell": {"a": 6.57, "b": 11.4, "gamma": 90.0}}}, "values": {"surface_energy_J_per_m2": 0.88, "work_function_eV": 3.69, "tensile_surface_stress_averaged_over_directions_N_per_m": 0.6, "outer_atoms_move_out_from_slab_middle_A": {"In": 0.04, "Pu": 0.02}, "moment_within_spheres_of_topmost_atoms_μB": {"Pu": 5.36}, "their_moment_within_spheres_in_the_crystal_μB": {"Pu": 5.3}}, "ground_state": {"method": "r²SCAN", "program": "dft", "energy_above_hull_meV_per_atom": 0, "magnetic_order": "antiferromagnetic"}, "notes_on_the_results": {"notes": ["The remaining notes are on the crystal's structure and ground state.", "Learned potentials relaxed some other structures of this formula and put them higher, and DFT didn't calculate them, so one may still be lower.", "In its magnetic order, a distortion strains the crystal by up to 0.3%, which is averaged out in the structure that is given."]}, "run_times": {"this_property": ["The learned potential PET-OMat, first guess at the structure, which DFT may not use (8 atoms): 7 s on 4 vCPUs (Intel Xeon).", "The learned potential PET-OMat, screening and relaxations of candidate slabs, 3 runs (at most 96 atoms): from 31 s (1 face) to 85 s (9 faces) on 16 vCPUs (AMD EPYC), summing to 2.7 min.", "r²SCAN relaxation in a fixed cell, with its SCF unconverged, 3 runs (spin-polarised, cell with vacuum): from 6.4 min (24 atoms, 36 k-points) to 8.2 min (32 atoms, 24 k-points) on 16 vCPUs (AMD EPYC), summing to 21 min.", "r²SCAN relaxation in a fixed cell (32 atoms, 24 k-points, spin-polarised, cell with vacuum, 6 steps): 54 min on 32 vCPUs (AMD EPYC).", "r²SCAN relaxation in a fixed cell, 4 runs (spin-polarised, cell with vacuum): from 16 min to 40 min (both of those: 32 atoms, 24 k-points, 4 steps) on 16 vCPUs (AMD EPYC), summing to 2.0 h.", "r²SCAN single point, 4 runs (spin-polarised): from 21 s (16 atoms, 540 k-points) to 8.3 min (32 atoms, 54 k-points, cell with vacuum) on one H100 GPU, summing to 13 min.", "r²SCAN single point, 2 runs (8 atoms, spin-polarised): 1.9 min (1,134 k-points) and 6.1 min (1,125 k-points) on 4 vCPUs (Intel Xeon 6975P-C).", "r²SCAN single point, 2 runs (spin-polarised, cell with vacuum): 18 min (16 atoms, 108 k-points) and 51 min (32 atoms, 54 k-points) on 32 vCPUs.", "r²SCAN single point (8 atoms, 1,080 k-points, spin-polarised): 37 s on 16 vCPUs (AMD EPYC).", "r²SCAN single point, with its SCF unconverged, 3 runs (spin-polarised, cell with vacuum): from 9.9 min (16 atoms, 108 k-points) to 47 min (32 atoms, 54 k-points) on 16 vCPUs (AMD EPYC), summing to 78 min.", "Together these used 126 vCPU-hours and 13 min of an H100.", "These runs were for 5 cuts of its faces together."]}}